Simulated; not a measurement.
{"formula": "BiI3", "space_group": "P-31m", "property": "effective masses", "method": {"name": "r²SCAN+rVV10 without spin–orbit coupling or phonons, as the bare bands' conductivity masses, averaged over each edge's carriers at 300 K", "program": "The DFT code and BoltzTraP2 26.3.1", "known_error": "In our tests on two lead chalcogenides, of whose gaps spin–orbit coupling takes much, masses without it were about four times the measured ones or more."}, "notes": ["A carrier's mass is the harmonic mean over directions.", "The distance to the next band is the least at one k-point, among the states within 0.1 eV of the edge.", "The remaining notes are on the crystal's structure and ground state.", "Without spin–orbit coupling, the gap in r²SCAN+rVV10 of a compound of Pb, Bi or Po can be far wider than the real one, as it is in PbTe and Bi₂Te₃.", "With spin–orbit coupling a gap in r²SCAN+rVV10 is usually too narrow, so it needn't be nearer the real one than the gap without."], "caution": "Some of these results are doubtful; see the notes after them.", "values": {"electron_mass_mₑ": 0.54, "electron_masses_by_direction_mₑ": {"in the ab plane": 0.43, "along c": 1.1}, "electron_density_of_states_mass_mₑ": 0.52, "effective_density_of_conduction_states_at_300_K_per_cm3": 9.4e+18, "conduction_bottom_at": "A", "distance_to_the_next_conduction_band_eV": 0.15, "hole_mass_mₑ": 1.7, "hole_masses_by_direction_mₑ": {"in the ab plane": 1.9, "along c": 1.5}, "hole_density_of_states_mass_mₑ": 4.8, "effective_density_of_valence_states_at_300_K_per_cm3": 2.7e+20, "valence_top_at": "A", "distance_to_the_next_valence_band_eV": 0.0}, "structure": {"cell": {"a": 7.532, "c": 7.001}, "sites": [["Bi", "2c", "1/3", "2/3", 0], ["I", "6k", 0.3336, 0, 0.2572]], "relaxed_in": "r²SCAN+rVV10", "starting_structure": "a calculated one from the Materials Project"}, "ground_state": {"method": "r²SCAN+rVV10", "program": "dft", "energy_above_hull_meV_per_atom": 0, "magnetic_order": "none"}, "notes_on_the_results": {"notes": ["Spin–orbit coupling, which is left out, takes much of HSE06's gap, so the real masses may be far from these, and even several times lighter."]}, "run_times": {"this_property": ["r²SCAN+rVV10 single point with band energies, 2 runs (8 atoms, 36 k-points): 8 s (bands at 1 k-point) and 12 s (bands at 24 k-points) on 4 vCPUs (AMD EPYC).", "r²SCAN+rVV10 single point with band energies, 5 runs (8 atoms, 36 k-points): from 11 s (bands at 138 k-points) to 40 s (bands at 320 k-points) on 16 vCPUs (AMD EPYC), summing to 91 s.", "BoltzTraP2, band interpolation and Boltzmann transport (8 atoms, 8 bands, 608 irreducible k-points): 12 s on 4 vCPUs (AMD EPYC).", "Together these used 26 vCPU-minutes."]}}